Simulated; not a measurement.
{"formula": "RbLiU2Se5", "space_group": "I4/mcm", "property": "refractive index and optical absorption", "method": {"name": "r²SCAN+rVV10 by independent particles, moved to HSE06's gap, without excitons, local fields, phonons or spin–orbit coupling", "program": "dft", "known_error": "We have no test on magnets, and in our tests on 54 other crystals with direct gaps over 1.2 eV, it missed the refractive index measured below the gap by 3% on average."}, "notes": ["Spin–orbit coupling, which is left out, splits a partly filled f shell, and may change the gap and this spectrum markedly.", "The onsets share the error of HSE06's gap. We have no test on such magnets, and in our tests on four magnetic dioxides of actinides HSE06 missed the measured gap by 0.3 eV on average.", "Coordinates of k are in the reciprocal axes of the conventional cell.", "The remaining notes are on the crystal's structure and ground state.", "A partly filled 5f shell has several states in r²SCAN, and a calculation can end in one that is up to 0.1 eV per atom above the lowest, with another gap and another ranking of the magnetic orders.", "The ground state's moments on uranium are the spins alone, without the orbital moments that spin–orbit coupling brings. The real moments on uranium, and their order, may be quite different, or they may vanish.", "r²SCAN puts the filled 5f levels of uranium too high and the empty ones too low, so the real gap may be much wider than r²SCAN's.", "r²SCAN+rVV10 can choose the wrong magnetic order, or give one to a crystal that really has none."], "caution": "Some of these results are doubtful; see the notes after them.", "structure": {"cell": {"a": 7.958, "c": 14.658}, "sites": [["Rb", "4a", 0, 0, 0.25], ["Li", "4b", 0, 0.5, 0.25], ["U", "8h", 0.1611, 0.6611, 0], ["Se", "4c", 0, 0, 0], ["Se", "16l", 0.1453, 0.6453, 0.3769]], "relaxed_in": "r²SCAN+rVV10", "starting_structure": "a calculated one from the Alexandria database"}, "values": {"refractive_index_at_long_wavelengths": 2.95, "electronic_permittivity": 8.68, "refractive_index_at_589_nm": 2.7, "refractive_index_at_589_nm_by_polarisation": {"across c": 2.74, "along c": 2.7}, "birefringence_at_long_wavelengths": 0.653, "birefringence_at_589_nm": 0.041, "abbe_number": null, "onset_of_direct_absorption_at_1_per_μm_eV": 1.14, "onset_above_band_gap_eV": 0.07, "onset_of_direct_absorption_at_10_per_μm_eV": 1.43, "direct_absorption_at_589_nm_per_μm": 16, "efficiency_of_an_ideal_solar_cell_0.5_μm_thick_by_direct_absorption_percent": 30.1}, "ground_state": {"method": "r²SCAN+rVV10", "program": "dft", "energy_above_hull_meV_per_atom": 1, "magnetic_order": "ferromagnetic", "kind_of_order_is_decided_in_this_method": false}, "notes_on_the_results": {"notes": ["Every transition is moved up by 0.69 eV, which makes the least direct gap 1.14 eV, as in HSE06. The band gap in HSE06 is 1.08 eV, and without a phonon or the flip of a spin nothing is absorbed between the two.", "The transition across r²SCAN+rVV10's least direct gap, at the zone-boundary point k = (0, 0, 1), is weak: its Kane energy 2|p|²/m is 0.18 eV, as a mean over polarisations (0.28 across c and 0.00 along c). That is summed over the 2 transitions within about 0.03 eV of the lowest. The first transition at that point whose mean Kane energy is 1 eV or more lies 1.71 eV higher.", "Some polarisation reaches 1 per μm at 1.14 eV, and at 1.34 eV all of them do, a spread of 0.20 eV. By axis, it is first reached at 1.14 eV across c and 1.34 eV along c.", "Up to 8 eV, the mean ε₂, smoothed by 0.1 eV, has peaks of 6.7 at 1.9 eV, 5.4 at 3.9 eV and 9.4 at 7.5 eV.", "Light of 589 nm lies above the direct gap, so the index there is the real part of a complex one, which we haven't tested and which can change fast with the wavelength. The mean index doesn't rise from 656 nm to 486, where it is 3.47 and 2.73, so it has no Abbe number.", "Sunlight (AM1.5G) offers 44.6 mA/cm² above the band gap of 1.08 eV, of which a film 500 nm thick on a mirror, with no reflection at its front, absorbs 41.7 by direct transitions. With only the radiative loss of a perfect absorber with that gap, a film's efficiency would be 30.1%. That is as uncertain as the absorption near the edge.", "The shift exceeds the gap that it corrects, so the strength of the absorption near the edge is uncertain. Where that absorption is strong, the index is uncertain too, even at long wavelengths. In a magnet one shift for all transitions is crude, and those within an ion's own shell, which colour many such crystals, are missing. With uranium, spin–orbit coupling could lower the edge by anything from almost nothing to about 1.2 eV, and no value from this spectrum is corrected for that. If p, d or f levels of uranium form a band edge, spin–orbit coupling mixes them, which can brighten a weak or forbidden transition, though not one that parity forbids, and can shrink the spread between polarisations. r²SCAN+rVV10 misplaces the f levels of uranium, so the transitions from or to them are unreliable.", "The remaining notes are on the crystal's structure and ground state.", "The magnetic order is undecided, since the states that were compared may fill their orbitals differently."]}, "run_times": {"this_property": ["HSE06 single point with band energies, 2 runs (18 atoms, 16 k-points, bands at 3 k-points, spin-polarised): 6.0 to 6.9 min each on 16 vCPUs (Intel Xeon).", "PBEsol+U single point, 2 runs (18 atoms, 9 k-points, spin-polarised): 37 to 47 s each on 4 vCPUs (Intel Xeon).", "PBEsol+U search for the lowest filling of the orbitals (18 atoms, 9 k-points, spin-polarised, light settings): 13 min on 4 vCPUs (Intel Xeon).", "r²SCAN+rVV10 single point with independent-particle optics, 2 runs (18 atoms, 200 k-points, spin-polarised): 3.1 min (1 k-point for the optics, 71 empty bands) and 40 min (132 empty bands, k·p interpolation between the k-points) on 16 vCPUs (Intel Xeon).", "Together these used 16 vCPU-hours."]}}